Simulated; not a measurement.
{"formula": "BaLa2NbN4", "space_group": "Cmcm", "property": "electric field gradients and quadrupole couplings", "method": {"name": "r²SCAN", "program": "dft", "known_error": "In our tests on 74 crystals, 83 quadrupole couplings of various elements lay typically 10% from the measured ones, and within 25% four times in five, though small ones can be far off."}, "notes": ["The gradients are for atoms at rest. Vzz is the tensor's principal value of largest size. A coupling is the size of eQVzz/h, for the isotope's tabulated quadrupole moment Q (Stone, IAEA, INDC(NDS)-0833, 2021). A site's number counts its element's sites in the structure's order."], "caution": "Some of these results are doubtful; see the notes after them.", "values": {"sites": {"Ba": {"Vzz_1e21_V_per_m2": 10.8, "asymmetry": 0.82, "isotope": "137Ba", "quadrupole_coupling_size_MHz": 61.8, "highest_NQR_line_MHz": 34.2}, "La": {"Vzz_1e21_V_per_m2": 2.37, "asymmetry": 0.91, "isotope": "139La", "quadrupole_coupling_size_MHz": 11.8, "highest_NQR_line_MHz": 2.31}, "Nb": {"Vzz_1e21_V_per_m2": 9.42, "asymmetry": 0.54, "Vzz_axis": "along b", "isotope": "93Nb", "quadrupole_coupling_size_MHz": 72.9, "highest_NQR_line_MHz": 11.8}, "N1": {"Vzz_1e21_V_per_m2": 5.06, "asymmetry": 0.06, "isotope": "14N", "quadrupole_coupling_size_MHz": 2.5, "highest_NQR_line_MHz": 1.91}, "N2": {"Vzz_1e21_V_per_m2": -0.73, "asymmetry": 0.18, "isotope": "14N", "quadrupole_coupling_size_MHz": 0.363, "highest_NQR_line_MHz": 0.288}, "N3": {"Vzz_1e21_V_per_m2": -2.74, "asymmetry": 0.01, "isotope": "14N", "quadrupole_coupling_size_MHz": 1.36, "highest_NQR_line_MHz": 1.02}}}, "structure": {"cell": {"a": 3.621, "b": 12.99, "c": 12.758}, "sites": [["Ba", "4c", 0, 0.0906, 0.25], ["La", "8f", 0, 0.371, 0.0346], ["Nb", "4c", 0, 0.8254, 0.25], ["N", "4a", 0, 0, 0], ["N", "4c", 0, 0.4035, 0.25], ["N", "8f", 0, 0.2593, 0.6286]], "relaxed_in": "r²SCAN", "starting_structure": "a calculated one from the Alexandria database"}, "ground_state": {"method": "r²SCAN", "program": "dft", "energy_above_hull_meV_per_atom": 90, "magnetic_order": "none"}, "notes_on_the_results": {"notes": ["By Löwdin's projections, Nb's d orbitals hold 3.66 electrons, and dxy + dx²−y² − (dxz + dyz)/2 − dz² is +0.04, with z along the axis of Vzz. These counts move charge from anions to cations, so they compare only between sites with like neighbours, and to about 0.03 electron. A positive imbalance makes Vzz more positive, but uneven p orbitals, which aren't counted, often outweigh it.", "At Ba, La, N1, N2 and N3, a coarser mesh of k-points may change the gradient by up to a quarter, or by 0.04 × 10²¹ V/m² where it is small.", "Where the asymmetry is near 1, Vzz's sign and axis say little."]}, "run_times": {"this_property": ["r²SCAN single point with electric field gradients, 2 runs (16 atoms): 11 s (324 k-points) and 29 s (640 k-points) on 16 vCPUs.", "r²SCAN single point (16 atoms, 324 k-points): 26 s on 16 vCPUs (Intel Xeon).", "Together these used 18 vCPU-minutes."]}}